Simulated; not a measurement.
{"capacitor": "A film of tetragonal (P4mm) PbTiO₃ (001), 17 cation planes thick, ending in PbO, at the polar bulk's lattice, between RuO₂-ended SrRuO₃(001) electrodes, with Sr in place of all the outermost cations at the top face", "model": "It's a periodic stack at 0 K, which starts as one domain with abrupt, coherent interfaces, though the search may move their outermost anions. One slab of the electrode joins the film's top to the next image's bottom, which shorts the capacitor. The cell's area is 15.0 Å², each plane has 1 of the film's cations, and the electrodes are strained onto it. All but three planes at each face of the film move sideways as one, so in its middle the octahedra can't tilt, nor the film polarise in its plane. Each electrode is centred on the fourfold axis of a simple perovskite's cell, and the stack is held to whatever symmetry it has.", "method": "Plane-wave PAW DFT in VASP 6.6.1 at 520 eV, with 6 irreducible k-points, Gaussian smearing of 0.15 eV and no spin. For each face the learned potential PET-MAD proposed structures, from the registries that keep a simple perovskite's fourfold axis, at one orientation of the electrode. The whole stack's atoms and its third cell vector were then relaxed in r²SCAN+rVV10, with PET-MAD proposing the steps. Every other method is a single point on that structure. A barrier is the distance from the Fermi level to the film's band edge, extrapolated to its outermost cations along the straight line of the electrostatic potential at its middle's atoms, whose slope is the field. In a polar (001) fluorite that line is fitted with a tail from each face, which falls to 31% a plane, so its field is the one that the middle would have without the faces' distortions. r²SCAN+rVV10's edges are those of a crystal that repeats the film's middle, on a Γ-centred mesh and without spin–orbit coupling. Each other method's edges are those, moved by its difference from r²SCAN+rVV10 in the bulk. r²SCAN+rVV10, PBEsol, LDA and RPBE, whose gaps are too small, are each self-consistent in the whole stack, as is TASK, whose gap is wider. The values with HSE06's edges keep r²SCAN+rVV10's potential and Fermi level in the stack. HSE06's shift of the bulk's edges is calculated with the PAW file Pb_d, and everything else with Pb_d_GW. The polarisation is the Berry phase of the crystal that repeats the middle, and the displacement field adds the electrons' response to the film's field, by PBEsol's optical permittivity. A layer's offset is null where it lacks a fifth or more of the bulk's anions. A contact is a pair within 1.2 times the sum of its covalent radii, and isn't a bond where anions lie between two metals.", "known_errors": "These ideal interfaces miss our marks against measured ones, which are rough, oxidised and full of defects. Our 52 barriers with HSE06's edges are a mean of 0.6 eV (28%) off, counting three that we couldn't calculate as wholly wrong, and their changes between electrodes 0.47 eV (94%), with 71% of signs right. In GaN the Fermi level always came out too near the valence band, by up to 1.2 eV. In our own tests, HSE06 in the whole stack differed from its edges alone by a mean of 0.15 eV, and by up to 0.7 (25%). An electrode twice as thick moved two stacks' barriers by up to 0.07 eV (3%), and Quantum ESPRESSO matched VASP's PBEsol barriers to a mean of 0.01 eV (under 1%). The barriers' changes on switching also miss our mark. Eight are a mean of 0.7 eV (130%) from measured ones, which is worse than guessing no change. SrRuO₃'s screening length on BaTiO₃ is 2.1 and 3.4 times two measured ones. An electrode twice as thick moved two stacks' changes by 0.05 eV (14 and 10%). The four built-in voltages that we checked against measurements were a mean of 1.3 V (about 190%) off, and two had the wrong sign. These energies have no measured values to be checked against. Faces of nearly the same energy can have very different barriers, and the search can miss a lower one. Between HfO₂, Hf₀.₅Zr₀.₅O₂ and ZrO₂ on one electrode, beyond the usual shift between those films, 30% of the barriers differed by over 0.25 eV (14% of their mean), and the worst by 2.5 eV, which can reverse the change on switching. So such a difference may come from the face that was found, and not from the film or electrode.", "numerical_checks": {"polarised_upwards": "The relaxation took 15 DFT points, and left a largest force of 0.028 eV/Å. A single point with spin ended with moments of up to 1.57 µB, on Ru, and an energy 0.913 eV a cell lower. Spin moves r²SCAN+rVV10's barriers by up to 0.075 eV (3.7% of its gap), and the voltage across the film from -1.481 to -1.402 V (by 5%).", "polarised_downwards": "The relaxation took 10 DFT points, and left a largest force of 0.018 eV/Å. A single point with spin ended with moments of up to 1.59 µB, on Ru, and an energy 0.971 eV a cell lower. A finer k-mesh moves PBEsol's barriers by up to 0.022 eV (1.3% of its gap), and the voltage across the film from 1.311 to 1.286 V (by 2%). Spin moves r²SCAN+rVV10's barriers by up to 0.181 eV (8.9% of its gap), and the voltage across the film from 1.482 to 1.287 V (by 13%)."}, "doubts": ["Some of these results are doubtful; see the notes after them."], "the_film's_bulk": {"lattice": "stress-free", "atoms_in_its_cell": 5, "that_cell's_r²SCAN+rVV10_edges_A": [3.879, 3.879, 4.179], "angles_deg": [90.0, 90.0, 90.0], "gaps_eV": {"r²SCAN+rVV10": 2.04, "PBEsol": 1.7, "LDA": 1.64, "RPBE": 1.78, "TASK": 2.55, "HSE06": 2.94}, "the_polar_phase's_r²SCAN+rVV10_polarisation_across_the_film_uC_per_cm2": 91.8, "its_PBEsol_optical_permittivity": 6.77}, "the_electrodes": {"crystal": "cubic perovskite SrRuO₃", "face": "RuO₂-ended SrRuO₃(001)", "r²SCAN+rVV10_bulk_a_b_c_A": [3.919, 3.919, 3.919], "principal_strains_to_fit_the_film_percent": [-1.0, -1.0], "atomic_planes": 7, "atoms_in_its_first_plane": {"Ru": 1, "O": 2}}, "on_switching": {"about": "Each electrode keeps one registry in both polarities, but its bonding can change. The effective screening length is ε₀ times the barrier's change over the displacement field's, and is negative where that bonding outweighs the imperfect screening.", "the_bottom_electrode": {"electron_barrier_with_the_polarisation_pointing_away_less_towards_it_eV": {"the_methods_agree_in_sign": "yes", "PBEsol_on_a_finer_k-mesh": 0.88, "r²SCAN+rVV10_with_spin": 0.91}}, "the_top_electrode": {"electron_barrier_with_the_polarisation_pointing_away_less_towards_it_eV": {"the_methods_agree_in_sign": "yes", "PBEsol_on_a_finer_k-mesh": 1.52, "r²SCAN+rVV10_with_spin": 1.78}}, "built-in_voltage_as_the_top's_electron_barrier_less_the_bottom's_interpolated_to_no_displacement_field_V": {"the_methods_agree_in_sign": "too close to tell"}, "mean_of_the_two_electron_barriers_upwards_less_downwards_eV": {"r²SCAN+rVV10": -0.49, "PBEsol": -0.36, "LDA": -0.34, "RPBE": -0.38, "TASK": -0.54, "the_methods_agree_in_sign": "yes"}, "energy_polarised_upwards_less_downwards_J_per_m2": {"r²SCAN+rVV10": -0.1, "PBEsol": -0.09, "LDA": -0.14, "RPBE": -0.01, "the_methods_agree_in_sign": "too close to tell", "PBEsol_on_a_finer_k-mesh": -0.1, "r²SCAN+rVV10_with_spin": -0.03}, "r²SCAN+rVV10_voltage_on_the_top_electrode_that_would_make_both_equally_stable_to_first_order_V": 0.09}, "what_the_change_does": {"about": "These are against the same capacitor with no change. The changed face was searched afresh, so they include any change in its reconstruction or registry, which can outweigh a small change's own effect.", "without_the_change": "It stays polar, with 76% of the bulk's polarisation across its middle.", "polarised_upwards": {"outcome": "It stays polar, with 58% of the bulk's polarisation across its middle.", "shift_of_the_top's_electron_barrier_eV": {"the_methods_agree_in_sign": "yes"}}, "polarised_downwards": {"outcome": "It stays polar, with 59% of the bulk's polarisation across its middle.", "shift_of_the_top's_electron_barrier_eV": {"r²SCAN+rVV10": 0.31, "PBEsol": 0.26, "LDA": 0.27, "RPBE": 0.26, "TASK": 0.31, "the_methods_agree_in_sign": "yes"}}}, "polarised_upwards": {"outcome": "It stays polar, with 58% of the bulk's polarisation across its middle.", "between_the_outermost_cation_planes_A": 32.09, "barriers_at_the_bottom_and_top_eV": {"HSE06's edges on r²SCAN+rVV10's line-up": {"for_electrons": [1.71], "for_holes": [1.13]}, "r²SCAN+rVV10": {"for_electrons": [1.19, -0.29], "for_holes": [0.75, 2.24]}, "PBEsol": {"for_electrons": [0.89, -0.32], "for_holes": [0.71, 1.92]}, "LDA": {"for_electrons": [0.84, -0.32], "for_holes": [0.7, 1.87]}, "RPBE": {"for_electrons": [0.96, -0.31], "for_holes": [0.72, 1.99]}, "TASK": {"for_electrons": [1.42, -0.26], "for_holes": [1.03, 2.71]}, "PBEsol_on_a_finer_k-mesh": {"for_electrons": [0.89], "for_holes": [0.7, 1.82]}, "r²SCAN+rVV10_with_spin": {"for_electrons": [1.12, -0.29], "for_holes": [0.83, 2.23]}}, "r²SCAN+rVV10_in_the_middle": {"upward_polarisation_of_its_structure_at_no_field_uC_per_cm2": 53.4, "upward_displacement_field_uC_per_cm2": 50.6, "strain_across_the_film_percent": -3.7}, "r²SCAN+rVV10_cation_planes_from_the_bottom": {"height_A": [0.0, 1.9, 3.99, 5.93, 8.01, 9.96, 12.03, 13.98, 16.05, 18.01, 20.08, 22.03, 24.1, 26.05, 28.12, 30.05, 32.09], "cations'_offset_above_their_layer's_anions_A": [0.23, 0.17, 0.24, 0.19, 0.23, 0.19, 0.23, 0.19, 0.23, 0.19, 0.23, 0.19, 0.23, 0.19, 0.23, 0.15, 0.23], "that_offset_in_the_bulk_A": [0.47, 0.34, 0.47, 0.34, 0.47, 0.34, 0.47, 0.34, 0.47, 0.34, 0.47, 0.34, 0.47, 0.34, 0.47, 0.34, 0.47], "states_at_the_Fermi_level_per_eV_and_cation": [0.034, 0.012, 0.0015, 0.00046, 3.6e-05, 1.9e-05, 1.1e-06, 1.1e-06, 2.2e-06, 8e-06, 1.9e-05, 0.00029, 0.00024, 0.032, 0.0021, 0.051, 0.062], "cations'_mean_Bader_charge_e": [1.45, 2.31, 1.44, 2.32, 1.44, 2.32, 1.44, 2.32, 1.44, 2.32, 1.44, 2.32, 1.44, 2.32, 1.43, 2.28, 1.62]}, "r²SCAN+rVV10_interfaces": {"bottom": {"outermost_cations_to_the_electrode's_first_plane_A": 2.26, "that_plane's_buckling_A": 0.11, "outermost_non-metals'_heights_beyond_those_cations_A": {"O": [0.23]}, "contacts_from_the_film_to_the_electrode": [{"pair": "O–Ru", "per_nm2": 6.6, "shortest_and_mean_A": [1.96, 1.96]}], "Bader_charge_of_the_electrode's_nearer_half_e_per_nm2": -0.08, "outermost_non-metals'_mean_Bader_charges_e": {"O": -1.12}, "search": "Of 2 structures relaxed on PET-MAD, no other was distinct and low enough to try in DFT."}, "top": {"outermost_cations_to_the_electrode's_first_plane_A": 1.78, "that_plane's_buckling_A": 0.09, "outermost_non-metals'_heights_beyond_those_cations_A": {"O": [-0.23]}, "contacts_from_the_film_to_the_electrode": [{"pair": "O–Ru", "per_nm2": 6.6, "shortest_and_mean_A": [2.07, 2.07]}, {"pair": "Sr–O", "per_nm2": 26.6, "shortest_and_mean_A": [2.61, 2.61]}, {"pair": "Sr–Ru", "per_nm2": 26.6, "shortest_and_mean_A": [3.3, 3.3]}, {"pair": "Sr–Sr", "per_nm2": 6.6, "shortest_and_mean_A": [3.89, 3.89]}], "Bader_charge_of_the_electrode's_nearer_half_e_per_nm2": -2.77, "outermost_non-metals'_mean_Bader_charges_e": {"O": -1.2}, "search": "Of 2 structures relaxed on PET-MAD, no other was distinct and low enough to try in DFT."}}, "r²SCAN+rVV10_structure": {"formula": "Pb8O36Ti8Sr4Ru4", "cell_A": [[3.879, 0.0, 0.0], [0.0, 3.879, 0.0], [0.0, 0.0, 48.205]], "atoms_x_y_z_A": "O 0.00 1.94 -6.29; O 1.94 0.00 -6.29; Ru 1.94 1.94 -6.25; O 1.94 1.94 -4.28; Sr 0.00 0.00 -4.19; O 0.00 1.94 -2.30; O 1.94 0.00 -2.30; Ru 1.94 1.94 -2.19; O 1.94 1.94 -0.23; Pb 0.00 0.00 0.00; O 1.94 0.00 1.73; O 0.00 1.94 1.73; Ti 1.94 1.94 1.90; O 1.94 1.94 3.75; Pb 0.00 0.00 3.99; O 1.94 0.00 5.74; O 0.00 1.94 5.74; Ti 1.94 1.94 5.93; O 1.94 1.94 7.78; Pb 0.00 0.00 8.01; O 1.94 0.00 9.77; O 0.00 1.94 9.77; Ti 1.94 1.94 9.96; O 1.94 1.94 11.80; Pb 0.00 0.00 12.03; O 1.94 0.00 13.79; O 0.00 1.94 13.79; Ti 1.94 1.94 13.98; O 1.94 1.94 15.83; Pb 0.00 0.00 16.05; O 1.94 0.00 17.81; O 0.00 1.94 17.81; Ti 1.94 1.94 18.01; O 1.94 1.94 19.85; Pb 0.00 0.00 20.08; O 1.94 0.00 21.83; O 0.00 1.94 21.83; Ti 1.94 1.94 22.03; O 1.94 1.94 23.87; Pb 0.00 0.00 24.10; O 1.94 0.00 25.85; O 0.00 1.94 25.85; Ti 1.94 1.94 26.05; O 1.94 1.94 27.89; Pb 0.00 0.00 28.12; O 1.94 0.00 29.90; O 0.00 1.94 29.90; Ti 1.94 1.94 30.05; O 1.94 1.94 31.87; Sr 0.00 0.00 32.09; O 0.00 1.94 33.84; O 1.94 0.00 33.84; Ru 1.94 1.94 33.93; O 1.94 1.94 35.91; Sr 0.00 0.00 35.98; O 0.00 1.94 37.91; O 1.94 0.00 37.91; Ru 1.94 1.94 37.94; O 1.94 1.94 39.92; Sr 0.00 0.00 39.96"}}, "polarised_downwards": {"outcome": "It stays polar, with 59% of the bulk's polarisation across its middle.", "between_the_outermost_cation_planes_A": 32.21, "barriers_at_the_bottom_and_top_eV": {"HSE06's edges on r²SCAN+rVV10's line-up": {"for_electrons": [0.72, 2.2], "for_holes": [2.12, 0.64]}, "r²SCAN+rVV10": {"for_electrons": [0.2, 1.68], "for_holes": [1.75, 0.27]}, "PBEsol": {"for_electrons": [-0.01, 1.3], "for_holes": [1.61, 0.3]}, "LDA": {"for_electrons": [-0.06, 1.25], "for_holes": [1.6, 0.29]}, "RPBE": {"for_electrons": [0.04, 1.38], "for_holes": [1.65, 0.31]}, "TASK": {"for_electrons": [0.31, 1.95], "for_holes": [2.15, 0.51]}, "PBEsol_on_a_finer_k-mesh": {"for_electrons": [0.01, 1.3], "for_holes": [1.59, 0.3]}, "r²SCAN+rVV10_with_spin": {"for_electrons": [0.21, 1.5], "for_holes": [1.73, 0.45]}}, "upward_field_in_the_film_MV_per_cm": {"r²SCAN+rVV10": 4.6, "PBEsol": 4.1, "LDA": 4.1, "RPBE": 4.2, "TASK": 5.1}, "r²SCAN+rVV10_in_the_middle": {"upward_polarisation_of_its_structure_at_no_field_uC_per_cm2": -53.8, "upward_displacement_field_uC_per_cm2": -51.1, "strain_across_the_film_percent": -3.6}, "r²SCAN+rVV10_cation_planes_from_the_bottom": {"height_A": [0.0, 2.1, 4.03, 6.1, 8.06, 10.13, 12.08, 14.16, 16.11, 18.18, 20.14, 22.21, 24.17, 26.24, 28.2, 30.27, 32.21], "cations'_offset_above_their_layer's_anions_A": [-0.24, -0.19, -0.23, -0.2, -0.23, -0.2, -0.23, -0.19, -0.23, -0.2, -0.23, -0.2, -0.23, -0.2, -0.23, -0.21, -0.21], "that_offset_in_the_bulk_A": [-0.47, -0.34, -0.47, -0.34, -0.47, -0.34, -0.47, -0.34, -0.47, -0.34, -0.47, -0.34, -0.47, -0.34, -0.47, -0.34, -0.47], "states_at_the_Fermi_level_per_eV_and_cation": [0.096, 0.02, 0.0028, 0.0012, 5.2e-05, 4.3e-05, 1e-06, 1.8e-06, 2.7e-07, 4.6e-07, 2.4e-06, 1e-05, 6.8e-05, 0.00023, 0.0018, 0.0093, 0.021], "cations'_mean_Bader_charge_e": [1.44, 2.31, 1.44, 2.32, 1.44, 2.32, 1.44, 2.32, 1.44, 2.32, 1.44, 2.32, 1.44, 2.32, 1.44, 2.31, 1.62]}, "r²SCAN+rVV10_interfaces": {"bottom": {"outermost_cations_to_the_electrode's_first_plane_A": 1.78, "that_plane's_buckling_A": 0.08, "outermost_non-metals'_heights_beyond_those_cations_A": {"O": [-0.24]}, "contacts_from_the_film_to_the_electrode": [{"pair": "O–Ru", "per_nm2": 6.6, "shortest_and_mean_A": [2.08, 2.08]}, {"pair": "Pb–Ru", "per_nm2": 26.6, "shortest_and_mean_A": [3.3, 3.3]}, {"pair": "Pb–Sr", "per_nm2": 6.6, "shortest_and_mean_A": [3.9, 3.9]}], "Bader_charge_of_the_electrode's_nearer_half_e_per_nm2": -2.47, "outermost_non-metals'_mean_Bader_charges_e": {"O": -1.17}, "search": "Of 2 structures relaxed on PET-MAD, no other was distinct and low enough to try in DFT."}, "top": {"outermost_cations_to_the_electrode's_first_plane_A": 2.19, "that_plane's_buckling_A": 0.09, "outermost_non-metals'_heights_beyond_those_cations_A": {"O": [0.21]}, "contacts_from_the_film_to_the_electrode": [{"pair": "O–Ru", "per_nm2": 6.6, "shortest_and_mean_A": [1.92, 1.92]}, {"pair": "Sr–O", "per_nm2": 26.6, "shortest_and_mean_A": [2.95, 2.95]}, {"pair": "Sr–Ru", "per_nm2": 26.6, "shortest_and_mean_A": [3.47, 3.47]}, {"pair": "Sr–Sr", "per_nm2": 6.6, "shortest_and_mean_A": [4.15, 4.15]}], "Bader_charge_of_the_electrode's_nearer_half_e_per_nm2": -0.66, "outermost_non-metals'_mean_Bader_charges_e": {"O": -1.15}, "search": "Of 2 structures relaxed on PET-MAD, no other was distinct and low enough to try in DFT."}}, "r²SCAN+rVV10_structure": {"formula": "Sr4O36Ti8Pb8Ru4", "cell_A": [[3.879, 0.0, 0.0], [0.0, 3.879, 0.0], [0.0, 0.0, 48.278]], "atoms_x_y_z_A": "Sr 0.00 0.00 -7.88; O 1.94 1.94 -7.84; Ru 1.94 1.94 -5.85; O 0.00 1.94 -5.83; O 1.94 0.00 -5.83; Sr 0.00 0.00 -3.90; O 1.94 1.94 -3.82; Ru 1.94 1.94 -1.84; O 0.00 1.94 -1.75; O 1.94 0.00 -1.75; Pb 0.00 0.00 0.00; O 1.94 1.94 0.24; Ti 1.94 1.94 2.10; O 1.94 0.00 2.28; O 0.00 1.94 2.28; Pb 0.00 0.00 4.03; O 1.94 1.94 4.26; Ti 1.94 1.94 6.10; O 1.94 0.00 6.30; O 0.00 1.94 6.30; Pb 0.00 0.00 8.06; O 1.94 1.94 8.28; Ti 1.94 1.94 10.13; O 1.94 0.00 10.32; O 0.00 1.94 10.32; Pb 0.00 0.00 12.08; O 1.94 1.94 12.31; Ti 1.94 1.94 14.16; O 1.94 0.00 14.35; O 0.00 1.94 14.35; Pb 0.00 0.00 16.11; O 1.94 1.94 16.34; Ti 1.94 1.94 18.18; O 1.94 0.00 18.38; O 0.00 1.94 18.38; Pb 0.00 0.00 20.14; O 1.94 1.94 20.37; Ti 1.94 1.94 22.21; O 1.94 0.00 22.41; O 0.00 1.94 22.41; Pb 0.00 0.00 24.17; O 1.94 1.94 24.40; Ti 1.94 1.94 26.24; O 1.94 0.00 26.44; O 0.00 1.94 26.44; Pb 0.00 0.00 28.20; O 1.94 1.94 28.43; Ti 1.94 1.94 30.27; O 1.94 0.00 30.48; O 0.00 1.94 30.48; Sr 0.00 0.00 32.21; O 1.94 1.94 32.42; Ru 1.94 1.94 34.34; O 0.00 1.94 34.43; O 1.94 0.00 34.43; Sr 0.00 0.00 36.36; O 1.94 1.94 36.43; Ru 1.94 1.94 38.40; O 0.00 1.94 38.44; O 1.94 0.00 38.44"}}, "notes_on_the_results": {"doubts": ["With the film polarised upwards, in r²SCAN+rVV10 a band edge at a face is past the Fermi level, so carriers have spilled into the film. ", "With the film polarised downwards, spin moves r²SCAN+rVV10's barriers by up to 0.181 eV (8.9% of its gap), and the voltage across the film from 1.482 to 1.287 V (by 13%).", "With the film polarised downwards, in r²SCAN+rVV10 a band edge at a face is within 0.3 eV of the Fermi level or past it, so carriers may spill into the film and screen it more than they would with the true gap.", "In the capacitor that it's compared with, in r²SCAN+rVV10 a band edge at a face is within 0.3 eV of the Fermi level or past it, so carriers may spill into the film and screen it more than they would with the true gap."]}, "run_times": ["r²SCAN+rVV10 relaxation of the film's bulk crystal in VASP (5 atoms): 538 s on 32 vCPUs (AMD EPYC).", "r²SCAN+rVV10, PBEsol, LDA, RPBE, TASK band edges of the film's bulk crystal in VASP (5 atoms): 48 s on 32 vCPUs (AMD EPYC).", "r²SCAN+rVV10, HSE06 band edges of the film's bulk crystal in VASP (5 atoms): 689 s on 32 vCPUs (AMD EPYC).", "r²SCAN+rVV10 Berry phases and PBEsol optical permittivity of the film's bulk crystal in VASP (5 atoms): 880 s on 32 vCPUs (AMD EPYC).", "r²SCAN+rVV10 relaxation of an electrode's bulk crystal in VASP (5 atoms): 482 s on 16 vCPUs (AMD EPYC).", "search for an interface's structure with the learned potential PET-MAD, 4 runs (35 atoms): 37 to 68 s each on 8 vCPUs (AMD EPYC, Intel Xeon).", "first relaxation of a capacitor with the learned potential PET-MAD, 3 runs (60 atoms): 11 to 16 s each on 8 vCPUs (AMD EPYC).", "r²SCAN+rVV10 relaxation of a capacitor in VASP, with steps from PET-MAD, 4 runs (60 atoms): 715 to 3,210 s each on 32 vCPUs (AMD EPYC, Intel Xeon).", "r²SCAN+rVV10 single point of a capacitor in VASP, with Bader charges by critic2, 3 runs (60 atoms): 375 to 503 s each on 32 vCPUs (AMD EPYC).", "PBEsol, LDA, RPBE single points of a capacitor in VASP, 3 runs (60 atoms): 458 to 565 s each on 32 vCPUs (AMD EPYC).", "PBEsol single point of a capacitor in VASP, 3 runs (60 atoms): 353 to 558 s each on 32 vCPUs (AMD EPYC).", "r²SCAN+rVV10 single point of a capacitor with spin in VASP, 3 runs (60 atoms): 1,088 to 1,584 s each on 32 vCPUs (AMD EPYC, Intel Xeon).", "TASK single point of a capacitor in VASP, 3 runs (60 atoms): 388 to 624 s each on 32 vCPUs (AMD EPYC).", "r²SCAN+rVV10 band edges and Berry phase of a crystal that repeats the film's middle in VASP, 3 runs (5 atoms): 127 to 162 s each on 32 vCPUs (AMD EPYC)."]}